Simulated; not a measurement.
{"formula": "PuSF", "space_group": "P4/nmm", "property": "plasma frequency and Fermi velocity", "method": {"name": "r²SCAN", "program": "The DFT code and BoltzTraP2 26.3.1", "known_error": "In our tests on 28 metals, its plasma frequencies missed the measured ones by 13% in the median and were mostly too high, most of all in the magnets Fe and FeSn, at 1.7 and 2.6 times the measured."}, "notes": ["In reality an actinide's 5f bands are much changed by spin–orbit coupling and by correlation, which are left out, so these figures are only a rough guide wherever those bands reach the Fermi level.", "These are the figures of the magnetic order that is given, and can change much with that order.", "The remaining notes are on the crystal's structure and ground state.", "A partly filled 5f shell has several states in r²SCAN, and a calculation can end in one that is up to 0.1 eV per atom above the lowest, with another gap and another ranking of the magnetic orders.", "r²SCAN puts the filled 5f levels of plutonium too high and the empty ones too low, which can close a gap, and then makes its magnetic order unreliable.", "Without a U, r²SCAN can turn an insulating oxide or halide with moments into a metal.", "r²SCAN can give a metal moments that are too large, or that the real one lacks, and can choose the wrong order."], "caution": "Some of these results are doubtful; see the notes after them.", "values": {"plasma_frequency_eV": null, "rms_fermi_velocity_1e5_m_per_s": null, "resistivity_times_mean_free_path_1e-16_ohm_m2": null, "spin_polarisation_of_current_percent": null}, "structure": {"origin_choice": 2, "cell": {"a": 3.913, "c": 6.913}, "sites": [["Pu", "2c", 0.25, 0.25, 0.2336], ["S", "2c", 0.25, 0.25, 0.6466], ["F", "2a", 0.75, 0.25, 0]], "relaxed_in": "r²SCAN", "starting_structure": "a calculated one from the Alexandria database"}, "ground_state": {"method": "r²SCAN", "program": "dft", "energy_above_hull_meV_per_atom": 0, "magnetic_order": "ferromagnetic", "kind_of_order_is_decided_in_this_method": false}, "notes_on_the_results": {"notes": ["BoltzTraP2 interpolated the bands from 8750 irreducible k-points. The sums over the Fermi surface are at 300 K, without spin–orbit coupling. The plasma frequency is Drude's, unscreened. All electrons are taken to have one mean free path λ, which isn't calculated. Correlations that make electrons heavier are left out. The figures below failed a check, so they are only a guide, and aren't given as values.", "The plasma frequency is 1.20 eV in the ab plane and 0.07 along c, with a root mean square of 0.98. The root-mean-square velocity is 2.03 × 10⁵ m/s.", "The resistivity times λ is 78.2 × 10⁻¹⁶ Ω m² in the ab plane and 9200 along c, with a harmonic mean of 117. A product of over 999 isn't given as a value, since it is only rough, and the k-mesh's noise can make it far too low.", "The mean plasma frequency is 0.98 eV for the majority spin and 0.00 eV for the minority spin, which add in squares. In these sums the two spins have 0.16 and 0.00 states per eV and atom. With one relaxation time, the current's spin polarisation is 100%, in favour of the majority spin.", "These figures aren't settled: between the two densest k-meshes that were used, the lowest, the middle and the highest plasma frequency differ by 0.00, 0.12 and 0.12 eV, and their root mean square by 10%.", "A plasma frequency under 0.2 eV may be mostly the k-mesh's noise.", "The remaining notes are on the crystal's structure and ground state.", "The ground state's moments on plutonium are the spins alone, without the orbital moments that spin–orbit coupling brings. The real moments on plutonium, and their order, may be quite different, or they may vanish.", "The magnetic order is undecided, since the lowest states are too close to rank with confidence.", "Spin–orbit coupling takes the ground state's density of states at the Fermi level from 0.18 to 0.55 per eV per atom. So large a change may come from a sharp peak, and is then unreliable."]}, "run_times": {"this_property": ["r²SCAN single point with band energies, 24 runs (6 atoms, 1,024 k-points, spin-polarised): from 22 s (bands at 84 k-points) to 87 s (bands at 810 k-points) on 16 vCPUs (Intel Xeon), summing to 21 min.", "BoltzTraP2, band interpolation and Boltzmann transport, 4 runs (6 atoms, 8 bands): from 4 s (84 irreducible k-points) to 12 s (1,183 irreducible k-points) on 4 vCPUs (Intel Xeon), summing to 25 s.", "BoltzTraP2, band interpolation and Boltzmann transport, 2 runs (6 atoms, 8 bands): 71 s (3,240 irreducible k-points) and 6.7 min (8,750 irreducible k-points) on 32 vCPUs (AMD EPYC).", "Together these used 9.9 vCPU-hours."]}}